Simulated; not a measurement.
{"formula": "LaMgNiFeO6", "space_group": "Pc", "property": "electric field gradients and quadrupole couplings", "method": {"name": "r²SCAN+U (U = 2.4 eV on Ni and 2.5 eV on Fe)", "program": "our DFT code", "known_error": "In our tests on 74 crystals, none a known magnet or with a U, 83 quadrupole couplings lay typically 10% from the measured ones, but small ones can be far off, and in four salts with nearly degenerate d orbitals Fe's Mössbauer splittings were mostly 1.6 to 3 times too large."}, "notes": ["The gradients are for atoms at rest. Vzz is the tensor's principal value of largest size. A coupling is the size of eQVzz/h, for the isotope's tabulated quadrupole moment Q (Stone, IAEA, INDC(NDS)-0833, 2021). A site's number counts its element's sites in the structure's order.", "The gradient at Ni is less sure than the known error says. In our repeats of gradients over 0.3 × 10²¹ V/m² that passed our other checks, our DFT code's and VASP's sizes differed by over a quarter at 17 of 48 sites of Ni and 12 of 44 of Ir, against 4% of all others.", "The gradients are those of the magnetic state, whose order, uneven filling of the orbitals or slight distortion can give a site a gradient or an asymmetry that the structure's symmetry forbids. Where it makes a site's atoms differ, the largest is given. An NQR line leaves out the hyperfine field of that order, which would split it.", "The remaining notes are on the crystal's structure and ground state.", "r²SCAN+U can choose the wrong magnetic order, or give one to a crystal that really has none."], "caution": "The crystal's structure or ground state is in some doubt; see the notes after the results.", "structure": {"cell": {"a": 5.261, "b": 5.4, "c": 9.186, "beta": 125.25}, "sites": [["La", "2a", 0, 0.2201, 0], ["Mg", "2a", 0.4639, 0.3076, 0.4985], ["Ni", "2a", 0.2415, 0.2462, 0.7486], ["Fe", "2a", 0.7465, 0.253, 0.2524], ["O", "2a", 0.0296, 0.4931, 0.805], ["O", "2a", 0.0966, 0.0554, 0.3065], ["O", "2a", 0.4395, 0.486, 0.2031], ["O", "2a", 0.5017, 0.0394, 0.6934], ["O", "2a", 0.5702, 0.2942, 0.0081], ["O", "2a", 0.8584, 0.2344, 0.4918]], "relaxed_in": "r²SCAN+U (U = 2.4 eV on Ni and 2.5 eV on Fe)", "starting_structure": "a calculated one from the Alexandria database"}, "values": {"sites": {"La": {"Vzz_1e21_V_per_m2": -11.7, "asymmetry": 0.14, "Vzz_axis": "at 38° to its shortest bond (to O)", "isotope": "139La", "quadrupole_coupling_size_MHz": 58.5, "highest_NQR_line_MHz": 12.5}, "Mg": {"Vzz_1e21_V_per_m2": 0.73, "asymmetry": 0.35, "isotope": "25Mg", "quadrupole_coupling_size_MHz": 3.5, "highest_NQR_line_MHz": 1.03}, "Ni": {"Vzz_1e21_V_per_m2": -0.89, "asymmetry": 0.23, "isotope": "61Ni", "quadrupole_coupling_size_MHz": 3.5, "highest_NQR_line_MHz": 1.77}, "Fe": {"Vzz_1e21_V_per_m2": -0.75, "asymmetry": 0.47}, "O1": {"Vzz_1e21_V_per_m2": 12.1, "asymmetry": 0.19, "isotope": "17O", "quadrupole_coupling_size_MHz": 7.5, "highest_NQR_line_MHz": 2.23}, "O2": {"Vzz_1e21_V_per_m2": 10.5, "asymmetry": 0.14, "isotope": "17O", "quadrupole_coupling_size_MHz": 6.49, "highest_NQR_line_MHz": 1.94}, "O3": {"Vzz_1e21_V_per_m2": 12.2, "asymmetry": 0.12, "isotope": "17O", "quadrupole_coupling_size_MHz": 7.58, "highest_NQR_line_MHz": 2.27}, "O4": {"Vzz_1e21_V_per_m2": 10.1, "asymmetry": 0.22, "isotope": "17O", "quadrupole_coupling_size_MHz": 6.23, "highest_NQR_line_MHz": 1.85}, "O5": {"Vzz_1e21_V_per_m2": 12.4, "asymmetry": 0.06, "isotope": "17O", "quadrupole_coupling_size_MHz": 7.7, "highest_NQR_line_MHz": 2.31}, "O6": {"Vzz_1e21_V_per_m2": 9.6, "asymmetry": 0.38, "isotope": "17O", "quadrupole_coupling_size_MHz": 5.94, "highest_NQR_line_MHz": 1.74}}}, "ground_state": {"method": "r²SCAN+U", "program": "our DFT code", "energy_above_hull_meV_per_atom": 117, "magnetic_order": "ferromagnetic"}, "notes_on_the_results": {"notes": ["Among the atoms of La, Vzz lies along 2 different directions.", "At Mg, Ni, Fe, O1, O2, O3, O4, O5 and O6, a coarser mesh of k-points may change the gradient by up to a quarter, or by 0.04 × 10²¹ V/m² where it is small.", "The remaining notes are on the crystal's structure and ground state.", "The gap depends on the magnetic order: on the k-points of the final runs in r²SCAN+U, an order with opposed spins at +19.2 meV per Ni or Fe atom has a gap of about 0.6 eV, where the given order has none.", "The electrons with a U may settle in several states, and this is the lowest that a search found in this cell.", "The crystal comes out as a metal with its U, which suits insulators: a U favours moments, and an order of charges or orbitals that would open a gap can be missed."]}, "run_times": {"this_property": ["Our DFT code, r²SCAN+U single point with electric field gradients, 2 runs (20 atoms, spin-polarised): 2.6 min (420 k-points) and 3.5 min (864 k-points) on 16 vCPUs (AMD EPYC)."]}}